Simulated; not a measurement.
{"formula": "CaSnTeO6", "space_group": "P312", "property": "Seebeck coefficient against doping and temperature", "of": {"carriers": "holes"}, "method": {"name": "Boltzmann equation at a constant relaxation time, on r²SCAN's bands with spin–orbit coupling", "program": "The DFT code and BoltzTraP2 26.3.1", "known_error": "In our only tests with gaps over 1 eV in r²SCAN, on three oxides and TiCoSb, whose gaps reach 2.2 eV, it fell short of all 14 measured coefficients, typically by a third."}, "notes": ["BoltzTraP2 interpolated the bands from 64 k-points that symmetry leaves distinct, and misses further points near the edges by about 2 meV.", "Each mass is that of one parabolic band with as many holes and the same conductivity or Seebeck coefficient.", "The values without an axis are for grains of all orientations side by side.", "While one sign of carrier conducts, the coefficient depends on how the relaxation time changes with energy, and not on its length. The second set of values has scattering in proportion to the density of states, which in doped crystals missed measurements by more, nearly always falling short, and sometimes had the wrong sign.", "Doping only moves the Fermi level in the static crystal's bands, which is crude at 10²¹ per cm³. Phonon drag and polarons are left out, and whether the crystal can be so doped or so heated isn't calculated.", "The remaining notes are on the crystal's structure and ground state.", "The gap in r²SCAN is typically 20 to 30% too narrow, by our tests."], "caution": "Some of these results are doubtful; see the notes after them.", "values": {"net_doping_per_cm3": [1e+18, 1e+19, 1e+20, 1e+21], "seebeck_coefficient_microvolt_per_K": {"300 K": [752, 553, 357, 174], "600 K": [840, 642, 444, 249], "900 K": [884, 685, 487, 290]}, "seebeck_coefficient_with_scattering_by_density_of_states_microvolt_per_K": {"300 K": [674, 476, 280, 101], "600 K": [782, 583, 386, 194], "900 K": [844, 646, 448, 254]}, "seebeck_coefficient_by_axis_microvolt_per_K": {"a": {"300 K": [736, 538, 341, 159], "600 K": [840, 641, 443, 251], "900 K": [896, 698, 500, 304]}, "c": {"300 K": [762, 564, 367, 183], "600 K": [841, 642, 444, 248], "900 K": [876, 678, 480, 282]}}, "conductivity_over_relaxation_time_1e18_per_ohm_m_s": {"300 K": [0.0053, 0.053, 0.53, 4.6], "600 K": [0.0032, 0.032, 0.31, 2.9], "900 K": [0.0023, 0.023, 0.23, 2.2]}, "conductivity_over_relaxation_time_by_axis_1e18_per_ohm_m_s": {"a": {"300 K": [0.0032, 0.032, 0.31, 2.6], "600 K": [0.0017, 0.017, 0.17, 1.6], "900 K": [0.0013, 0.013, 0.13, 1.2]}, "c": {"300 K": [0.0097, 0.097, 0.96, 8.8], "600 K": [0.006, 0.06, 0.6, 5.6], "900 K": [0.0043, 0.043, 0.43, 4.1]}}, "fermi_level_below_the_valence_band_top_eV": {"300 K": [-0.16, -0.1, -0.04, 0.03], "600 K": [-0.4, -0.28, -0.16, -0.03], "900 K": [-0.65, -0.47, -0.29, -0.11]}, "conductivity_mass_in_electron_masses": {"300 K": [5.3, 5.3, 5.4, 6.1], "600 K": [8.9, 8.9, 9.0, 9.6], "900 K": [12, 12, 12, 13]}, "seebeck_mass_in_electron_masses": {"300 K": [7.4, 7.4, 7.4, 7.6], "600 K": [7.3, 7.3, 7.3, 7.3], "900 K": [6.8, 6.8, 6.8, 6.8]}, "highest_power_factor_over_relaxation_time_1e10_W_per_m_K2_s": {"300 K": 14, "600 K": 18, "900 K": 19}, "doping_at_that_power_factor_per_cm3": {"300 K": 1e+21, "600 K": 1e+21, "900 K": 1e+21}, "seebeck_coefficient_at_that_power_factor_microvolt_per_K": {"300 K": 174, "600 K": 249, "900 K": 290}, "gap_of_these_bands_eV": 3.45}, "structure": {"cell": {"a": 5.282, "c": 5.007}, "sites": [["Ca", "1a", 0, 0, 0], ["Sn", "1d", "1/3", "2/3", 0.5], ["Te", "1f", "2/3", "1/3", 0.5], ["O", "6l", 0.3762, 0.0187, 0.7169]], "relaxed_in": "r²SCAN", "starting_structure": "a calculated one, made by putting other elements into a structure from the Materials Project or the Crystallography Open Database and relaxing it with the learned potential PET-OMat"}, "ground_state": {"method": "r²SCAN", "program": "dft", "energy_above_hull_meV_per_atom": 0, "magnetic_order": "none"}, "notes_on_the_results": {"notes": ["The holes are so heavy that they may hop rather than move in bands, which the calculation assumes.", "The bands have a gap of 3.45 eV, against a gap of 3.45 eV without spin–orbit coupling.", "Within 0.3 eV of their top, the valence bands have maxima at a point near k = (0.67, −0.33, 0.25) (2 valleys), at A (one valley, 0.18 eV lower), at a point near k = (0.33, 0.33, 0.12) (2 valleys, in one spin–orbit branch, 0.18 eV lower) and at a point near k = (0.33, 0.33, 0.19) (2 valleys, 0.24 eV lower). Here k is in the reciprocal axes of the conventional cell. Valleys with a barrier of under 15 meV between them count as one. Where the coupling parts the spins, a valley that is named for a point may lie beside it.", "The highest power factor is sought among the dopings of 10¹⁷ to 10²¹ per cm³ that give the coefficient the carriers' own sign, and leave the Fermi level within 0.5 eV of the gap. At 300, 600 and 900 K it is still rising at one of those limits."]}, "run_times": {"this_property": ["r²SCAN+SOC single point with band energies, 2 runs (9 atoms, 96 k-points): 11 s (bands at 46 k-points) and 12 s (bands at 52 k-points) on 16 vCPUs (AMD EPYC).", "r²SCAN+SOC single point with band energies (9 atoms, 96 k-points, bands at 6 k-points): 24 s on 4 vCPUs (Intel Xeon).", "BoltzTraP2, band interpolation and Boltzmann transport (9 atoms, 18 bands, 64 irreducible k-points): 10 s on 4 vCPUs (Intel Xeon).", "BoltzTraP2, band interpolation and search for valleys (9 atoms, 18 bands, 64 irreducible k-points): 3 s on 4 vCPUs (Intel Xeon).", "Together these used 8.6 vCPU-minutes."]}}